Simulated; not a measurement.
{"material": "amorphous SiO₂/largely crystalline HfO₂ with an oxide layer of 75% Li and 25% Th", "family": "dipole layers between amorphous silica and largely crystalline hafnia", "design": {"dopant": "Th", "codopant": "Li", "share": 75}, "added_cations_1e14_per_cm2": {"Li": 5.44, "Th": 1.81}, "method": "Learned potentials made this structure. NEP89 quenched the two films, and PET-MAD relaxed them, and then, with every mass set to 25 u, melted the middle of the stack at 5000 K, held it at 3200 K for 4.5 ps, cooled it to 1400 K in 9 ps and then to 100 K, and relaxed it. r²SCAN at 500 eV (PAW, Γ point, dipole correction) then relaxed it for up to 12 steps, towards 0.12 eV/Å. Atoms tagged 0 stayed where the potentials put them, and those tagged 2 moved as one body. The undoped stacks' and crystalline oxides' values were calculated beforehand in the DFT code, with the same PAW files. A threshold shift is the vacuum step of a blank, which is the same stack with a layer of HfO₂, less this stack's.", "check_against_measurements": "This method missed its check: for six elements, differences between mean shifts were 0.32 V off, where 0.25 was allowed and predicting no change gives 0.44. That supports a large change's direction, and not its size. The other quantities are unchecked. No measured shift was compared for Li. No measured shift was compared for Th.", "limits": "There is no silicon channel, gate metal or fixed charge, and the layer was put at the interface by hand. The potentials have no explicit long-range electrostatics. PET-MAD's energies favour large dipoles more than r²SCAN's do, so it probably exaggerates differences between layers. The slab's free faces can set its gap. The melt's height is fixed by an assumed volume for each oxide, which the added thickness mostly repeats.", "note": "This is one small glass. Its step scatters from glass to glass by 0.6 to 1.2 V, depending on the layer, so only the mean of many is a prediction. A state's shares are as the DFT code divides it among the atoms, and another division would give other shares.", "zero_of_the_shifts": "The blank only adds HfO₂ to HfO₂, which should shift nothing, yet its vacuum step lies 0.26 ± 0.05 V from that of the stack with no layer, for an unknown cause. So the zero of these shifts is unsure by about that much, and those from the blank were mostly more negative than the measured ones.", "threshold_shift_of_all_cells_V": {"mean": -0.895, "standard_error": 0.072, "cells": 128, "mean_from_the_stack_with_no_layer": -0.631}, "r2SCAN": {"vacuum_step_hafnia_less_silica_eV": 0.613, "slab_gap_eV": 3.43, "highest_filled_state_shares": {"O": 0.93, "Si": 0.0, "Hf": 0.04, "Li": 0.02, "Th": 0.01}, "lowest_empty_state_shares": {"O": 0.66, "Si": 0.27, "Hf": 0.0, "Li": 0.07, "Th": 0.0}, "threshold_shift_V": -2.475, "largest_force_left_eV_per_angstrom": 0.104, "dopants": {"Li": {"effective_coordination_number": 2.91, "oxygen_bond_angstrom": 1.991, "share_of_its_oxygens_on_Si": 0.79, "share_of_its_oxygens_on_Hf": 0.32}, "Th": {"effective_coordination_number": 5.48, "oxygen_bond_angstrom": 2.312, "share_of_its_oxygens_on_Si": 0.75, "share_of_its_oxygens_on_Hf": 0.5}}, "Si_O_Si_bridges": 40, "oxygens_on_one_Si": 16, "O_O_bonds": 0}, "structure_from_the_learned_potentials": {"cell_angstrom": [10.5, 10.5, 28.0], "elements": "O O O O Si O Si O O O O O Si O O Si Si Si O Si Si O O O Si O Si O O Si O O O Si O O O O O Si Si O O Si O O O O O Si Si O O O O O O Si Si O Si O O O Si Si O O Si O O Si O Hf Hf O O O O O O O O O O O O Hf O O Hf Hf O O O Hf Hf O O Hf O Hf Hf O Hf Hf Hf Hf O O Hf O Hf O O O O O O O O O O Hf O O O O Hf Hf Hf Hf O O O O Hf O Hf O O Hf O O O O Li Li Th Th O O O O Li Li Li Li O", "tags": "010011110010000101000110111100010010000011101100100010111111000110101101212112222211122112221222111211121121112222121111211121222112122222212111111111111111111", "positions_angstrom": [[7.958, 3.794, 7.62], [5.615, 10.413, 12.222], [5.118, 6.359, 5.32], [9.864, 5.05, 6.069], [2.943, 9.633, 9.579], [0.812, 2.807, 9.771], [4.161, 4.278, 14.549], [2.328, 7.713, 18.884], [9.252, 0.925, 7.771], [0.346, 1.408, 5.638], [5.576, 0.714, 14.937], [6.62, 9.999, 7.634], [1.799, 3.466, 8.582], [5.679, 4.941, 7.408], [5.818, 0.955, 5.461], [10.24, 7.626, 12.159], [1.825, 1.175, 6.316], [5.104, 8.974, 11.532], [1.164, 7.209, 6.527], [4.845, 2.131, 6.011], [5.746, 4.946, 5.776], [6.326, 3.846, 9.679], [6.926, 1.967, 12.797], [1.703, 10.051, 6.321], [0.953, 1.32, 10.414], [1.158, 6.965, 12.736], [7.232, 4.965, 10.609], [6.097, 5.483, 11.582], [5.318, 7.782, 7.649], [0.31, 5.913, 7.101], [3.46, 8.271, 5.975], [4.148, 2.869, 13.744], [8.858, 8.914, 8.8], [5.643, 9.071, 8.583], [3.482, 8.96, 10.972], [2.117, 8.838, 8.4], [7.311, 4.863, 5.311], [4.976, 3.59, 5.259], [1.847, 2.175, 7.604], [2.095, 8.552, 6.801], [9.057, 7.338, 9.321], [0.172, 0.43, 14.452], [7.846, 0.521, 10.138], [9.296, 1.217, 6.142], [7.704, 7.514, 18.496], [3.251, 3.636, 9.227], [4.357, 10.012, 8.901], [9.771, 6.56, 8.126], [7.883, 6.246, 9.78], [6.4, 3.652, 8.092], [5.002, 7.804, 6.049], [8.697, 2.614, 5.566], [6.0, 8.688, 10.138], [8.28, 0.032, 5.592], [10.346, 0.226, 9.983], [5.148, 7.88, 12.66], [0.369, 7.783, 15.063], [8.955, 0.044, 9.118], [6.451, 0.555, 13.588], [4.137, 5.63, 13.689], [6.719, 10.214, 5.996], [3.318, 1.574, 5.738], [5.481, 2.404, 7.522], [0.996, 1.287, 12.017], [0.332, 1.721, 13.452], [8.514, 4.124, 6.123], [2.362, 0.62, 9.887], [6.064, 8.851, 5.372], [8.07, 3.2, 12.824], [8.242, 3.895, 11.32], [1.253, 4.799, 7.833], [0.302, 6.448, 14.128], [6.238, 2.463, 20.917], [8.871, 9.374, 18.562], [7.703, 2.461, 22.31], [6.835, 7.496, 15.535], [10.052, 4.226, 19.195], [0.985, 5.964, 20.92], [0.986, 9.468, 20.917], [0.988, 2.467, 20.926], [8.961, 9.477, 20.719], [3.749, 7.717, 22.676], [9.708, 9.216, 16.736], [9.726, 0.747, 18.855], [7.156, 2.189, 17.503], [6.555, 4.209, 22.739], [3.712, 9.478, 20.72], [9.523, 9.4, 14.721], [10.035, 3.096, 16.834], [3.748, 4.215, 22.686], [5.125, 7.712, 21.21], [7.708, 5.96, 22.308], [4.929, 0.703, 18.993], [1.31, 7.716, 22.729], [8.964, 2.464, 20.727], [5.119, 0.714, 21.209], [5.93, 4.028, 17.333], [4.684, 9.428, 16.991], [10.302, 5.966, 17.139], [10.369, 0.717, 21.212], [2.346, 0.706, 19.101], [6.07, 7.881, 17.366], [3.345, 9.5, 18.618], [6.561, 7.712, 22.735], [3.478, 6.024, 18.534], [5.837, 0.67, 17.158], [7.708, 9.465, 22.306], [3.246, 2.432, 18.648], [3.021, 4.015, 15.662], [7.802, 10.198, 13.921], [2.458, 5.964, 22.306], [6.235, 9.463, 20.92], [2.456, 2.465, 22.314], [8.995, 4.216, 22.683], [2.311, 4.282, 18.484], [1.304, 0.714, 22.738], [1.952, 9.538, 17.07], [0.628, 5.073, 14.752], [5.17, 6.006, 17.344], [7.192, 9.797, 17.597], [8.995, 0.713, 22.684], [10.203, 7.819, 19.018], [5.62, 4.415, 15.335], [9.035, 5.95, 18.624], [6.552, 0.714, 22.735], [9.348, 6.696, 13.243], [3.746, 0.717, 22.682], [1.307, 4.218, 22.741], [10.373, 7.717, 21.207], [8.987, 2.681, 18.368], [1.003, 7.77, 17.254], [10.372, 4.213, 21.215], [4.832, 4.068, 19.032], [8.962, 5.966, 20.723], [9.0, 7.718, 22.676], [3.715, 5.962, 20.723], [2.457, 9.468, 22.304], [3.713, 2.469, 20.728], [5.12, 4.21, 21.214], [2.311, 6.282, 16.836], [6.236, 5.96, 20.924], [1.172, 4.331, 16.629], [4.853, 7.817, 19.093], [1.938, 2.166, 17.004], [7.692, 4.565, 18.092], [7.762, 4.364, 13.829], [8.923, 0.024, 11.772], [3.252, 7.038, 12.899], [3.051, 1.624, 15.202], [6.438, 6.208, 13.834], [9.399, 2.32, 13.071], [10.055, 7.383, 10.597], [1.38, 2.614, 14.199], [4.558, 2.331, 16.981], [4.476, 4.489, 10.405], [3.774, 1.841, 8.885], [0.986, 0.639, 17.763], [6.542, 1.331, 11.015], [9.931, 9.12, 12.609]]}, "structure_after_r2SCAN": {"cell_angstrom": [10.5, 10.5, 28.0], "elements": "O O O O Si O Si O O O O O Si O O Si Si Si O Si Si O O O Si O Si O O Si O O O Si O O O O O Si Si O O Si O O O O O Si Si O O O O O O Si Si O Si O O O Si Si O O Si O O Si O Hf Hf O O O O O O O O O O O O Hf O O Hf Hf O O O Hf Hf O O Hf O Hf Hf O Hf Hf Hf Hf O O Hf O Hf O O O O O O O O O O Hf O O O O Hf Hf Hf Hf O O O O Hf O Hf O O Hf O O O O Li Li Th Th O O O O Li Li Li Li O", "tags": "010011110010000101000110111100010010000011101100100010111111000110101101212112222211122112221222111211121121112222121111211121222112122222212111111111111111111", "positions_angstrom": [[7.958, 3.794, 7.62], [5.449, 10.665, 12.007], [5.118, 6.359, 5.32], [9.864, 5.05, 6.069], [2.936, 9.646, 9.573], [0.786, 2.805, 9.736], [3.894, 4.613, 14.291], [2.05, 8.086, 18.681], [9.252, 0.925, 7.771], [0.346, 1.408, 5.638], [5.308, 1.048, 14.699], [6.62, 9.999, 7.634], [1.799, 3.466, 8.582], [5.679, 4.941, 7.408], [5.818, 0.955, 5.461], [10.051, 7.857, 12.064], [1.825, 1.175, 6.316], [5.11, 9.124, 11.475], [1.164, 7.209, 6.527], [4.845, 2.131, 6.011], [5.746, 4.946, 5.776], [6.322, 3.823, 9.674], [6.696, 2.254, 12.583], [1.703, 10.051, 6.321], [0.948, 1.314, 10.369], [0.987, 7.302, 12.694], [7.136, 5.071, 10.536], [5.97, 5.564, 11.484], [5.318, 7.782, 7.649], [0.31, 5.913, 7.101], [3.46, 8.271, 5.975], [3.841, 3.226, 13.445], [8.858, 8.914, 8.8], [5.643, 9.071, 8.583], [3.476, 8.947, 10.956], [2.117, 8.838, 8.4], [7.311, 4.863, 5.311], [4.976, 3.59, 5.259], [1.847, 2.175, 7.604], [2.095, 8.552, 6.801], [9.018, 7.353, 9.283], [-0.039, 0.592, 14.332], [7.874, 0.596, 10.105], [9.296, 1.217, 6.142], [7.408, 7.908, 18.296], [3.239, 3.638, 9.253], [4.357, 10.012, 8.901], [9.771, 6.56, 8.126], [7.778, 6.327, 9.677], [6.4, 3.652, 8.092], [5.002, 7.804, 6.049], [8.697, 2.614, 5.566], [6.027, 8.736, 10.128], [8.28, 0.032, 5.592], [10.433, 0.179, 9.862], [5.282, 8.135, 12.67], [0.05, 8.056, 14.936], [8.982, 0.038, 9.125], [6.211, 0.86, 13.385], [3.973, 5.962, 13.444], [6.719, 10.214, 5.996], [3.318, 1.574, 5.738], [5.481, 2.404, 7.522], [0.947, 1.293, 11.967], [0.128, 1.829, 13.287], [8.514, 4.124, 6.123], [2.396, 0.647, 9.888], [6.064, 8.851, 5.372], [7.962, 3.36, 12.713], [8.224, 4.124, 11.267], [1.253, 4.799, 7.833], [0.087, 6.715, 14.019], [5.917, 2.856, 20.683], [8.572, 9.752, 18.364], [7.381, 2.854, 22.076], [6.788, 7.808, 15.355], [9.748, 4.606, 18.958], [0.663, 6.356, 20.687], [0.664, 9.861, 20.683], [0.666, 2.859, 20.693], [8.639, 9.869, 20.486], [3.428, 8.11, 22.442], [9.475, 9.581, 16.575], [9.433, 1.128, 18.636], [6.856, 2.562, 17.303], [6.234, 4.602, 22.505], [3.391, 9.87, 20.487], [9.209, 9.63, 14.614], [9.755, 3.422, 16.618], [3.426, 4.608, 22.453], [4.804, 8.104, 20.977], [7.386, 6.353, 22.075], [4.641, 1.073, 18.756], [0.989, 8.109, 22.495], [8.642, 2.857, 20.494], [4.798, 1.106, 20.975], [5.656, 4.379, 17.111], [4.431, 9.788, 16.746], [10.059, 6.314, 16.954], [10.048, 1.109, 20.978], [2.056, 1.076, 18.839], [5.825, 8.244, 17.119], [3.07, 9.872, 18.377], [6.239, 8.104, 22.501], [3.231, 6.407, 18.289], [5.563, 1.032, 16.937], [7.386, 9.858, 22.072], [2.965, 2.793, 18.425], [2.764, 4.365, 15.408], [7.562, 10.526, 13.729], [2.136, 6.356, 22.072], [5.913, 9.856, 20.687], [2.134, 2.858, 22.081], [8.674, 4.608, 22.449], [2.05, 4.656, 18.274], [0.982, 1.106, 22.504], [1.699, 9.886, 16.826], [0.41, 5.329, 14.593], [4.913, 6.376, 17.047], [6.947, 10.176, 17.308], [8.673, 1.106, 22.45], [9.903, 8.194, 18.801], [5.371, 4.666, 15.083], [8.742, 6.327, 18.397], [6.231, 1.106, 22.501], [9.152, 6.885, 13.101], [3.424, 1.109, 22.449], [0.985, 4.61, 22.507], [10.051, 8.109, 20.974], [8.696, 3.052, 18.143], [0.741, 8.125, 17.082], [10.05, 4.606, 20.981], [4.558, 4.463, 18.788], [8.641, 6.359, 20.49], [8.678, 8.11, 22.443], [3.393, 6.354, 20.489], [2.135, 9.861, 22.071], [3.391, 2.861, 20.495], [4.798, 4.603, 20.98], [2.071, 6.658, 16.618], [5.915, 6.352, 20.69], [0.903, 4.656, 16.472], [4.577, 8.184, 18.832], [1.661, 2.555, 16.771], [7.42, 4.96, 17.79], [7.732, 4.464, 13.799], [8.556, 0.284, 11.892], [3.072, 7.381, 12.749], [2.776, 1.98, 14.99], [6.374, 6.361, 13.75], [9.182, 2.282, 12.759], [10.012, 7.418, 10.541], [1.05, 2.883, 13.979], [4.266, 2.673, 16.743], [4.31, 4.464, 10.762], [3.792, 1.865, 8.976], [0.687, 1.001, 17.498], [6.546, 1.598, 10.769], [9.605, 9.328, 12.454]]}, "run_times": ["melt and quench of 2 cells with the learned potential PET-MAD, 64 runs (159 atoms): 2,558 to 6,768 s each on 4 vCPUs (AMD EPYC, Intel Xeon).", "r²SCAN relaxation, 128 runs (159 atoms): 116 to 1,027 s each on 16 vCPUs (AMD EPYC, Intel Xeon).", "HSE06 single point, 4 runs (159 atoms): 545 to 753 s each on 16 vCPUs (Intel Xeon)."]}